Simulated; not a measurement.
{"formula": "SrCrF5", "space_group": "P2_12_12_1", "property": "electric field gradients and quadrupole couplings", "method": {"name": "r²SCAN+U (U = 1 eV on Cr)", "program": "dft", "known_error": "In our tests on 74 crystals, none a known magnet or with a U, 83 quadrupole couplings lay typically 10% from the measured ones, but small ones can be far off, and in four salts with nearly degenerate d orbitals Fe's Mössbauer splittings were mostly 1.6 to 3 times too large."}, "notes": ["The gradients are for atoms at rest. Vzz is the tensor's principal value of largest size. A coupling is the size of eQVzz/h, for the isotope's tabulated quadrupole moment Q (Stone, IAEA, INDC(NDS)-0833, 2021). A site's number counts its element's sites in the structure's order.", "The gradients are those of the magnetic state, whose order, uneven filling of the orbitals or slight distortion can give a site a gradient or an asymmetry that the structure's symmetry forbids. Where it makes a site's atoms differ, the largest is given. An NQR line leaves out the hyperfine field of that order, which would split it.", "The remaining notes are on the crystal's structure and ground state.", "In our tests on five chlorides and bromides, the gap in r²SCAN with a U was up to 1.5 eV too narrow. We have tested no fluoride, whose gap may be several eV too narrow.", "r²SCAN+U can choose the wrong magnetic order, or give one to a crystal that really has none."], "caution": "The crystal's structure or ground state is in some doubt; see the notes after the results.", "values": {"sites": {"Sr": {"Vzz_1e21_V_per_m2": 2.13, "asymmetry": 0.62, "isotope": "87Sr", "quadrupole_coupling_size_MHz": 15.7, "highest_NQR_line_MHz": 2.53}, "Cr": {"Vzz_1e21_V_per_m2": -2.96, "asymmetry": 0.06, "Vzz_axis": "towards a neighbouring F", "isotope": "53Cr", "quadrupole_coupling_size_MHz": 10.7, "highest_NQR_line_MHz": 5.38}, "F1": {"Vzz_1e21_V_per_m2": 7.16, "asymmetry": 0.66}, "F2": {"Vzz_1e21_V_per_m2": 6.93, "asymmetry": 0.15}, "F3": {"Vzz_1e21_V_per_m2": 9.22, "asymmetry": 0.47}, "F4": {"Vzz_1e21_V_per_m2": 8.34, "asymmetry": 0.38}, "F5": {"Vzz_1e21_V_per_m2": 7.91, "asymmetry": 0.13}}}, "structure": {"cell": {"a": 4.989, "b": 5.591, "c": 13.292}, "sites": [["Sr", "4a", 0.2437, 0.1558, 0.3412], ["Cr", "4a", 0.1738, 0.8614, 0.5883], ["F", "4a", 0.0068, 0.1236, 0.5244], ["F", "4a", 0.0793, 0.3688, 0.8068], ["F", "4a", 0.0641, 0.1338, 0.9791], ["F", "4a", 0.1219, 0.9328, 0.1691], ["F", "4a", 0.159, 0.3955, 0.1555]], "relaxed_in": "r²SCAN+U (U = 1 eV on Cr)", "starting_structure": "a guess, made by putting other elements into another crystal's structure, and relaxing or resizing it with learned potentials"}, "ground_state": {"method": "r²SCAN+U", "program": "dft", "energy_above_hull_meV_per_atom": 0, "magnetic_order": "antiferromagnetic", "kind_of_order_is_decided_in_this_method": false}, "notes_on_the_results": {"notes": ["Among the atoms of Cr, Vzz lies along 4 different directions.", "By Löwdin's projections, Cr's d orbitals hold 4.09 electrons, and dxy + dx²−y² − (dxz + dyz)/2 − dz² is −0.04, with z along the axis of Vzz. These counts move charge from anions to cations, so they compare only between sites with like neighbours, and to about 0.03 electron. A positive imbalance makes Vzz more positive, but uneven p orbitals, which aren't counted, often outweigh it.", "The remaining notes are on the crystal's structure and ground state.", "The magnetic order is undecided, since the lowest states are too close to rank with confidence.", "The gap depends on the order: in r²SCAN+U and on the same k-points, another state, with a net moment of 1.5 μB per formula unit, has a gap that is 0.31 eV narrower."]}, "run_times": {"this_property": ["r²SCAN+U single point with electric field gradients (28 atoms, 100 k-points, spin-polarised): 56 s on 16 vCPUs (AMD EPYC).", "r²SCAN+U single point (28 atoms, 100 k-points, spin-polarised): 73 s on 16 vCPUs (AMD EPYC).", "Together these used 34 vCPU-minutes."]}}